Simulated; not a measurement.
{"formula": "LiTlPb2Br6", "space_group": "R3", "property": "band gap", "method": {"name": "HSE06, without phonons or spin–orbit coupling, but for the values that name the coupling", "program": "dft", "known_error": "In our tests on 56 compounds of Tl, Pb or Bi, HSE06 without spin–orbit coupling missed the measured gap by 0.5 eV on average, and was usually too wide."}, "notes": ["The change that spin–orbit coupling makes to the gap is from HSE06 made self-consistent with it.", "If this is a halide perovskite, its gap with the coupling is far too narrow: in our tests by 0.5 eV with germanium, and in static cubic cells by 1.1 to 2.1 with tin and 1.5 with lead."], "values": {"band_gap_eV": 3.44, "gap_type": "direct", "valence_top_at": "Γ", "conduction_bottom_at": "Γ", "least_direct_gap_eV": 3.44, "band_gap_with_spin_orbit_eV": 2.48, "gap_type_with_spin_orbit": "indirect", "least_direct_gap_with_spin_orbit_eV": 2.52}, "structure": {"cell": {"a": 7.527, "c": 20.525}, "sites": [["Li", "3a", 0, 0, 0], ["Tl", "3a", 0, 0, 0.4845], ["Pb", "3a", 0, 0, 0.1924], ["Pb", "3a", 0, 0, 0.678], ["Br", "9b", 0.0268, 0.3501, 0.5944], ["Br", "9b", 0.064, 0.7004, 0.7534]], "relaxed_in": "r²SCAN+rVV10", "starting_structure": "a calculated one from the Alexandria database"}, "ground_state": {"method": "r²SCAN+rVV10", "program": "dft", "energy_above_hull_meV_per_atom": 73, "band_gap_eV": 3.06, "band_gap_with_spin_orbit_eV": 2.13, "magnetic_order": "none"}, "run_times": {"this_property": ["HSE06 single point with band energies, 2 runs (10 atoms, 16 k-points): 22 s (bands at 2 k-points) and 25 s (bands at 3 k-points) on 16 vCPUs (Intel Xeon).", "HSE06+SOC single point with band energies (10 atoms, 16 k-points, bands at 2 k-points): 2.0 min on 16 vCPUs (Intel Xeon).", "Together these used 45 vCPU-minutes."]}}